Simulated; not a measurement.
{"formula": "C14H14AgClN4O6", "space_group": "C2/c", "property": "spin–orbit splittings at the band edges", "method": {"name": "r²SCAN with spin–orbit coupling", "program": "dft", "known_error": "In our tests on 11 semiconductors with no atom heavier than tellurium, r²SCAN's split-off energies were typically 5% under the measured ones (in Carrier and Wei, arXiv:cond-mat/0403409), while its gaps are usually too narrow, and its spin splittings have had only one test against measurement (Sakano et al., arXiv:1205.3005)."}, "notes": ["The bands, and so the gap, were made self-consistent with spin–orbit coupling, with no atom moved.", "The crystal has an inversion, which with time reversal keeps every level twofold, so no band's spins are split.", "Coordinates of k are in the reciprocal axes of the conventional cell.", "The remaining notes are on the crystal's structure and ground state.", "r²SCAN+rVV10 puts Cu's and Ag's filled d levels too high, so such a compound's gap is typically 0.6 to 1.1 eV too narrow, and can close."], "structure": {"cell": {"a": 23.24, "b": 5.054, "c": 13.561, "beta": 108.56}, "sites": [["Ag", "4a", 0, 0, 0], ["C", "8f", 0.0779, 0.4927, 0.4951], ["C", "8f", 0.1074, 0.2929, 0.6563], ["C", "8f", 0.1212, 0.31, 0.0299], ["C", "8f", 0.1514, 0.4848, 0.6975], ["C", "8f", 0.158, 0.3115, 0.1329], ["C", "8f", 0.1913, 0.4513, 0.807], ["C", "8f", 0.2395, 0.1661, 0.5379], ["O", "8f", 0.0335, 0.2573, 0.1997], ["O", "8f", 0.0423, 0.0727, 0.8272], ["O", "8f", 0.2015, 0.2267, 0.8453], ["N", "8f", 0.0709, 0.2976, 0.5576], ["N", "8f", 0.2164, 0.3285, 0.3585], ["H", "8f", 0.0481, 0.4889, 0.4153], ["H", "8f", 0.101, 0.1333, 0.705], ["H", "8f", 0.1255, 0.1607, 0.9755], ["H", "8f", 0.1921, 0.1601, 0.1617], ["H", "8f", 0.196, 0.2426, 0.5407], ["H", "8f", 0.2031, 0.1464, 0.3275], ["H", "8f", 0.2334, 0.0386, 0.0117], ["Cl", "4e", 0, 0.0922, 0.25]], "relaxed_in": "r²SCAN+rVV10", "starting_structure": "a measured one from the Crystallography Open Database"}, "values": {"r²SCAN_gap_without_the_coupling_eV": 2.46, "r²SCAN_gap_with_the_coupling_eV": 2.44, "valence_top_at": "zone-boundary point k = (0.5, 0.5, 0)", "conduction_bottom_at": "Γ", "valence_spin_splitting_meV": 0, "valence_spin_splitting_coefficient_α_eV_Å": 0, "conduction_spin_splitting_meV": 0, "conduction_spin_splitting_coefficient_α_eV_Å": 0}, "ground_state": {"method": "r²SCAN+rVV10", "program": "dft", "energy_above_hull_meV_per_atom": 424, "magnetic_order": "none"}, "notes_on_the_results": {"notes": ["Without the coupling, neither edge is a threefold level that lies clear of the other bands, so no split-off energy is given.", "The remaining notes are on the crystal's structure and ground state.", "Its volume ends 6% smaller than in the measured structure from which it began. The calculation leaves out thermal and zero-point expansion."]}, "run_times": {"this_property": ["r²SCAN single point, 2 runs (80 atoms): 8 s (15 k-points) and 21 s (60 k-points) on 16 vCPUs (AMD EPYC).", "r²SCAN single point with band energies, 2 runs (80 atoms, 15 k-points): 18 s (bands at 59 k-points) and 18 s (bands at 32 k-points) on 16 vCPUs (AMD EPYC).", "r²SCAN+SOC single point with band energies (80 atoms, 15 k-points, with a search for the band edges over many further k-points): 34 s on 16 vCPUs (AMD EPYC).", "Together these used 26 vCPU-minutes."]}}